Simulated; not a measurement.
{"formula": "BaIr2O6", "space_group": "P-31m", "property": "quasiparticle band gap", "method": {"name": "G₀W₀ from HSE06, without phonons or spin–orbit coupling", "program": "VASP 6.6.1", "known_error": "We have no test on such magnets, and in our tests on 15 magnetic insulators of 3d metals, G₀W₀ from HSE06 was within 0.45 eV of the measured gap, mostly an optical one, in five of divalent manganese, and 0.8 to 1.8 eV too wide in the others, but in one more, which r²SCAN leaves nearly without a gap, it was 1.1 eV too narrow."}, "notes": ["Whether the gap is direct is judged in the zone of the magnetic cell, which is twice as large as the crystal's primitive cell and folds its bands.", "Spin–orbit coupling on Ir could move the gap by tenths of an eV or more, either way.", "VASP gives the quasiparticle levels, in the ground state's magnetic order, and our own scripts extrapolate them in k-points and basis and interpolate them between k-points.", "The remaining notes are on the crystal's structure and ground state.", "Without a U, r²SCAN can turn an insulating oxide or halide with moments into a metal.", "r²SCAN can give a metal moments that are too large, or that the real one lacks, and can choose the wrong order."], "caution": "Some of these results are doubtful; see the notes after them.", "structure": {"cell": {"a": 5.315, "c": 5.555}, "sites": [["Ba", "1a", 0, 0, 0], ["Ir", "2d", "1/3", "2/3", 0.5], ["O", "6k", 0.3949, 0, 0.3065]], "relaxed_in": "r²SCAN", "starting_structure": "a calculated one from the Open Quantum Materials Database"}, "values": {"band_gap_eV": 1.61, "gap_type": "indirect, but nearly direct", "least_direct_gap_eV": 1.63, "numerical_error_eV": 0.12, "band_gap_with_spin_orbit_eV": null, "band_gap_in_HSE06_eV": 1.4, "quasiparticle_weight_at_valence_top": 0.74, "quasiparticle_weight_at_conduction_bottom": 0.74}, "ground_state": {"method": "r²SCAN", "program": "our DFT code", "energy_above_hull_meV_per_atom": 21, "band_gap_eV": 0.0, "band_gap_with_spin_orbit_eV": 0.0, "magnetic_order": "antiferromagnetic"}, "notes_on_the_results": {"notes": ["Other k-points, in another valley or along a flat band, lie so near an edge in energy that whether the gap is direct is too close to tell.", "By their charge within the atoms' spheres, at the nearest k-points that were calculated, the states at the top are 48% Ir d and 39% O p, and those at the bottom 59% Ir d and 25% O p. In these runs HSE06's own gap is 1.40 eV. The electrons' permittivity ε∞, in the RPA on HSE06's orbitals, is 4.9 on the finest mesh. The quasiparticles' weights Z are 0.74 at the top and 0.74 at the bottom.", "Convergence: meshes of 4 and 8 k-points, with the screening and the empty bands cut off at 100 eV, put the two edge states 1.54 eV apart. Extrapolating the mesh changes that by +0.01 eV, and extrapolating the basis by +0.06 eV. These steps are numerical, and only their sum is G₀W₀'s gap. The basis's effect was found by G₀W₀ from r²SCAN+U on a coarse mesh, with cutoffs of up to 320 eV, and carried to these states by a fit on their orbitals. The gap's numerical error is about ±0.12 eV, mostly from the basis.", "With spin–orbit coupling and the spins along c, the gap is 1.11 eV. The shifts are those of like states in self-consistent r²SCAN+U, at the edges' k-points and others near them in energy. That run has a U of 4 eV, starts from the collinear filling of the d orbitals, and tries no other. These values with the coupling are unsure, since on Ir the coupling may be strong enough to reorder a shell or to bring another level to the gap, which such shifts would miss.", "HSE06 can hold up moments and open a false gap in a compound of a 4d or 5d metal that is really a metal, as many ruthenates and molybdates are.", "The remaining notes are on the crystal's structure and ground state.", "Spin–orbit coupling takes the ground state's density of states at the Fermi level from 0.10 to 0.03 per eV per atom.", "The moments vanish in a run with spin–orbit coupling, so the magnetic order that is given may exist only without it."]}, "run_times": {"this_property": ["Our DFT code, HSE06 single point with band energies (18 atoms, 75 k-points, bands at 5 k-points, spin-polarised): 2.1 min on 16 vCPUs (AMD EPYC)."]}}